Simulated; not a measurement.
{"formula": "Li2Mn(HPO4)(PO4)", "space_group": "P2_1", "property": "effective masses", "method": {"name": "r²SCAN+U without spin–orbit coupling or phonons, as the bare bands' conductivity masses, averaged over each edge's carriers at 300 K", "program": "The DFT code and BoltzTraP2 26.3.1"}, "notes": ["A carrier's mass is the harmonic mean over directions.", "The distance to the next band is the least at one k-point, among the states within 0.1 eV of the edge.", "The moments are held in their order, which a real crystal may have lost at 300 K. Another order, even of nearly the same energy, can halve or double a heavy mass.", "Values are capped at 50 mₑ. A heavier mass is only rough, and the interpolation's noise can make it far too light.", "These masses can depend strongly on the U, and with the same U two codes differed by a quarter in one of our tests. Real carriers in such a crystal may hop as small polarons, which are left out.", "The remaining notes are on the crystal's structure and ground state.", "In our tests on oxides, the gap in r²SCAN with a U missed measured ones by 0.5 eV on average, and was about as often too wide as too narrow.", "r²SCAN+U can choose the wrong magnetic order, or give one to a crystal that really has none."], "caution": "Some of these results are doubtful; see the notes after them.", "values": {"electron_mass_mₑ": "over 50", "electron_masses_by_direction_mₑ": {"at 3° from c": "over 50", "along b": "over 50", "at 3° from the normal to the bc plane": "over 50"}, "electron_density_of_states_mass_mₑ": 25, "effective_density_of_conduction_states_at_300_K_per_cm3": 3.1e+21, "distance_to_the_next_conduction_band_of_its_spin_eV": 0.0, "hole_mass_mₑ": 5.1, "hole_masses_by_direction_mₑ": {"at 5° from the normal to the ab plane": 3.3, "along b": 5.6, "at 5° from a": 9.7}, "hole_density_of_states_mass_mₑ": 5.3, "effective_density_of_valence_states_at_300_K_per_cm3": 3.1e+20, "distance_to_the_next_valence_band_of_its_spin_eV": 0.0}, "structure": {"cell": {"a": 4.726, "b": 8.229, "c": 7.528, "beta": 104.47}, "sites": [["Li", "2a", 0.1358, 0, 0.0988], ["Li", "2a", 0.3517, 0.7229, 0.4037], ["Mn", "2a", 0.2469, 0.3613, 0.2533], ["H", "2a", 0.2753, 0.3516, 0.7616], ["P", "2a", 0.1237, 0.0027, 0.4884], ["P", "2a", 0.3802, 0.7183, 0.0059], ["O", "2a", -0.0021, 0.4129, 0.6933], ["O", "2a", 0.1103, 0.5236, 0.4], ["O", "2a", 0.139, 0.8354, 0.9054], ["O", "2a", 0.2417, 0.1678, 0.4542], ["O", "2a", 0.262, 0.5562, 0.0465], ["O", "2a", 0.3671, 0.8888, 0.5976], ["O", "2a", 0.383, 0.1991, 0.1011], ["O", "2a", 0.4929, 0.3071, 0.8066]], "relaxed_in": "r²SCAN+U (U = 1.7 eV on Mn)", "starting_structure": "a calculated one from the Materials Project"}, "ground_state": {"method": "r²SCAN+U", "program": "dft", "energy_above_hull_meV_per_atom": 6, "magnetic_order": "antiferromagnetic"}, "notes_on_the_results": {"notes": ["Electrons: 91 mₑ at 3° from c, 130 along b and 160 at 3° from the normal to the bc plane, with a harmonic mean of 120. Their density-of-states mass, with all bands and valleys, is 24.6 mₑ. At the edge's own wavevector, the next band of its spin lies 0.03 eV higher. Among the states within 0.1 eV of the edge, that vertical distance falls to zero.", "The gap of these bands, 1.82 eV, is well under HSE06's, 3.40, but HSE06 can overstate the gaps of such compounds, so either may be the nearer.", "The magnetic cell is twice as large as the crystal's primitive cell. That folds the bands, so the next band can be the same one, brought from another wavevector."], "on_the_method": {"known_error": "We have no test on magnets or on bands as narrow as its electrons' and holes', whose masses depend strongly on the functional and the U, and whose real carriers often hop as small polarons."}}, "run_times": {"this_property": ["r²SCAN+U single point with band energies, 8 runs (56 atoms, 72 k-points, spin-polarised): from 53 s (bands at 1 k-point) to 11 min (bands at 160 k-points) on 16 vCPUs, summing to 34 min.", "BoltzTraP2, band interpolation and Boltzmann transport (56 atoms, 8 bands, 348 irreducible k-points): 5 s on 4 vCPUs (Intel Xeon).", "Together these used 8.9 vCPU-hours."]}}